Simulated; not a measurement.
{"formula": "Fe2MnGa", "space_group": "Fm-3m", "property": "relaxed structure and ground state", "method": {"name": "RPBE", "program": "dft", "in_general": "The crystal is relaxed with density functional theory in a plane-wave PAW code, using RPBE, a GGA functional, with spin. DFT starts from a learned potential's guess (PET-MAD or PET-OMat) where that lies near the starting structure, and from the starting structure too where the guess goes far. A few collinear magnetic orders are tried wherever a moment survives, and the relaxation keeps the starting symmetry unless such an order lowers it. All this is at 0 K, for perfectly ordered crystals, without zero-point energy, spin–orbit coupling, a Hubbard U or long-range dispersion forces."}, "structure": {"cell": {"a": 5.736}, "sites": [["Fe", "8c", 0.25, 0.25, 0.25], ["Mn", "4a", 0, 0, 0], ["Ga", "4b", 0.5, 0.5, 0.5]], "relaxed_in": "RPBE", "starting_structure": "a calculated one from the Materials Project", "before_relaxation": {"space_group": "Fm-3m", "cell": {"a": 5.693}, "sites": [["Fe", "8c", 0.25, 0.25, 0.25], ["Mn", "4a", 0, 0, 0], ["Ga", "4b", 0.5, 0.5, 0.5]]}}, "values": {"volume_Å3_per_atom": 11.8, "density_g_per_cm3": 8.32, "formation_energy_eV_per_atom": -0.039, "band_gap_eV": 0.0, "magnetic_order": "antiferromagnetic", "net_spin_moment_μB_per_formula_unit": 0.0, "largest_atomic_spin_moment_μB": 2.41}, "notes_on_the_results": {"notes": ["Relaxed Fe₂MnGa: space group Fm-3m, 4 atoms in the primitive cell, 11.80 Å³ per atom, 8.32 g/cm³", "Neighbours: Fe has 4 Ga at 2.48 Å, 4 Mn at 2.48 Å and 6 Fe at 2.87 Å. Mn has 8 Fe at 2.48 Å and 6 Ga at 2.87 Å. Ga has 8 Fe at 2.48 Å and 6 Mn at 2.87 Å.", "Formation energy: −0.039 eV per atom, from ferromagnetic bcc Fe (space group Im-3m), α-Mn (space group I-43m, taken as ferrimagnetic, unlike the real metal) and α-Ga (space group Cmce).", "Magnetism: antiferromagnetic, with no net moment. Spins are opposed in 2/3 of the Mn–Mn pairs at 4.06 Å and in none at 5.74 Å. The spins form alternating (100) layers, 2.9 Å apart. The moments within atomic spheres, whose radii are about 0.4 of each atom's shortest bond and so grow with it, are Mn ±2.41 μB.", "This is the lowest state found from 13 collinear starts. On the structure relaxed from parallel spins, rougher runs with fewer k-points give the states these energies in meV per Mn, by the share of Mn–Mn pairs that are opposed: this order (2/3 at 4.06 Å), −7.5; half at 4.06 Å, −5.0; parallel on Mn with Fe opposed, 0; no moments, +827. With each relaxed and with the full k-points, this state lies 8.7 meV per Mn below the state whose large Mn spins are parallel.", "Band gap (RPBE): none, as the valence and conduction bands overlap, by at least 0.23 eV. The density of states at the Fermi level, averaged over about 0.1 eV, is 0.25 per eV per atom."]}, "run_times": {"this_calculation": ["The learned potential PET-OMat, first guess at the structure, which DFT may not use (4 atoms): 9 s on 4 vCPUs (AMD EPYC).", "RPBE single point, 17 runs: from 3 s (4 atoms, 9×9×9 k-mesh, spin-polarised, light settings) to 28 s (8 atoms, 432 k-points, spin-polarised, light settings) on 4 vCPUs (AMD EPYC), summing to 2.0 min.", "RPBE relaxation, 3 runs (4 atoms, spin-polarised): from 7 s (9×9×9 k-mesh, 5 steps) to 11 s (16×16×16 k-mesh, 5 steps) on 4 vCPUs (AMD EPYC), summing to 27 s.", "RPBE relaxation (8 atoms, 2,048 k-points, spin-polarised, 5 steps): 19 s on 16 vCPUs (AMD EPYC).", "RPBE single point (4 atoms, 9×9×9 k-mesh, spin-polarised, light settings): 4 s on 4 vCPUs (AMD EPYC).", "RPBE relaxation (4 atoms, 9×9×9 k-mesh, spin-polarised, 9 steps): 54 s on 4 vCPUs (AMD EPYC).", "RPBE single point with band energies, 3 runs (8 atoms, 2,048 k-points, spin-polarised): from 10 s (bands at 205 k-points) to 46 s (bands at 327 k-points) on 16 vCPUs, summing to 68 s.", "RPBE single point with band energies (8 atoms, 2,048 k-points, bands at 6 k-points, spin-polarised): 19 s on 4 vCPUs (AMD EPYC).", "Together these used 39 vCPU-minutes."]}}